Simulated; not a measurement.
{"formula": "Ca3Pt4Al4", "space_group": "I-43m", "property": "electric field gradients and quadrupole couplings", "method": {"name": "r²SCAN", "program": "dft", "known_error": "These runs use's own PAW data, which differ from the ground state's."}, "notes": ["The gradients are for atoms at rest. Vzz is the tensor's principal value of largest size. A coupling is the size of eQVzz/h, for the isotope's tabulated quadrupole moment Q (Stone, IAEA, INDC(NDS)-0833, 2021).", "Spin–orbit coupling is left out, which can move the gradients at and beside Pt. In our tests it moved some heavy elements' by next to nothing, and Bi's in Bi₂Se₃ by over half.", "We haven't compared a gradient at Pt with measurement, so the known error doesn't cover it."], "caution": "Some of these results are doubtful; see the notes after them.", "values": {"sites": {"Ca": {"Vzz_1e21_V_per_m2": -3.15, "asymmetry": 0.0, "isotope": "43Ca", "quadrupole_coupling_size_MHz": 3.1, "highest_NQR_line_MHz": 0.665}, "Pt": {"Vzz_1e21_V_per_m2": -14.6, "asymmetry": 0.0, "Vzz_axis": "along ⟨111⟩ (towards a neighbouring Al)"}, "Al": {"Vzz_1e21_V_per_m2": -0.34, "asymmetry": 0.0, "isotope": "27Al", "quadrupole_coupling_size_MHz": 1.2, "highest_NQR_line_MHz": 0.36}}}, "structure": {"cell": {"a": 7.702}, "sites": [["Ca", "6b", 0, 0.5, 0.5], ["Pt", "8c", 0.1848, 0.1848, 0.1848], ["Al", "8c", 0.3673, 0.3673, 0.3673]], "relaxed_in": "r²SCAN", "starting_structure": "a calculated one from the Alexandria database"}, "ground_state": {"method": "r²SCAN", "program": "dft", "energy_above_hull_meV_per_atom": 70, "magnetic_order": "none"}, "notes_on_the_results": {"notes": ["Among the atoms of Pt, Vzz lies along 4 different directions.", "By Löwdin's projections in the DFT code, Pt's d orbitals hold 9.16 electrons, and dxy + dx²−y² − (dxz + dyz)/2 − dz² is +0.12, with z along the axis of Vzz. These counts move charge from anions to cations, so they compare only between sites with like neighbours, and to about 0.03 electron. A positive imbalance makes Vzz more positive, but uneven p orbitals, which aren't counted, often outweigh it.", "The gradient at Pt is what is left of large parts that cancel.", "At Ca and Al, a coarser mesh of k-points may change the gradient by up to a quarter, or by 0.04 × 10²¹ V/m² where it is small.", "The remaining notes are on the crystal's structure and ground state.", "Another structure of this formula, one built by analogy with a form of Ba₃Pt₄Al₄, in space group Cmcm, lies 6 meV per atom below the crystal."]}, "run_times": {"this_property": ["r²SCAN single point with electric field gradients (11 atoms, 10×10×10 k-mesh): 42 s on 4 vCPUs (Intel Xeon).", "r²SCAN single point with electric field gradients on a coarser k-mesh as a check (11 atoms, 8×8×8 k-mesh): 14 s on 4 vCPUs (Intel Xeon).", "r²SCAN single point (11 atoms, 8×8×8 k-mesh): 18 s on 4 vCPUs (AMD EPYC).", "Together these used 4.9 vCPU-minutes."]}}